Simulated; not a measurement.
{"title": "Electromigration barriers: the Si adatom on reconstructed ZrSi2(130)", "crystal": {"formula": "ZrSi2", "structure": "C49", "space group": "Cmcm (63)", "r²SCAN conventional cell's edges in Å, and its angles": [3.688, 14.866, 3.666, 90.0, 90.0, 90.0]}, "face": "A bare cut that is reconstructed in two of its own cells, with periods of 10.0 and 7.3 Å, at 68° and 0° to [001]. That is the lowest such form that was found, 0.04 J/m² under the relaxed ideal cut in r²SCAN, without spin. The learned potentials PET-MAD and PET-OMat, and our earlier runs of defects on this face, proposed such forms, and DFT relaxed the likely ones. A wider reconstruction, or another cut or composition, may be lower still. It has Si outermost. The face was chosen before that search, among relaxed ideal cuts. Of this plane's 4 cuts this was the lowest in r²SCAN, at the exact composition. Those cuts are all between whole layers. A face with only part of its top layer wasn't among them, and can be lower.", "method": "Plane-wave PAW DFT, in a periodic slab of 114 atoms, 8.5 Å thick, with its lowest layers held, about 15 Å of vacuum and a dipole correction, at the perfect crystal's lattice at 0 K, with no spin–orbit coupling or zero-point energy. The learned potential PET-MAD proposed the starting structures, and gives none of the values. Structures and vibrations are r²SCAN's, without spin, with 0.25 eV of Gaussian smearing and k-points about 0.22 Å⁻¹ apart. Energies are single points on an interpolated mesh that is twice as fine, extrapolated from 0.15 eV of smearing to none, each with a search for lower electronic and magnetic states at 0.34 Å⁻¹. PBEsol and RPBE take those structures, scaled to their own volumes of the crystal. The smooth cutoff's middle is 360 eV in r²SCAN and 360 eV in the others. The vibrations of the saddle of hop 4, the saddle of hop 6, the saddle of hop 7, the saddle of hop 9, the saddle of hop 11, the saddle of hop 13, the saddle of hop 15, the saddle of hop 18 and the saddle of hop 21 were run separately, in 72 minutes on an H100, and aren't among its listed runs.", "lab_check": "This method missed its lab check. The main method differed from 11 measured barriers of a metal's own adatom, on faces of Al, Cu, Ir, Rh and W, by 22% on average (9 too high), and gave no value for 1 more. Our limit for passing is 20%. Vacancies, formation energies and compounds' faces are unchecked.", "our_tests": "In r²SCAN, on pure metals, larger slabs moved 47 defects' easiest barriers on average by 5% of their mean size (0.29 eV at most, and 8 by over 10%), their formation energies by 10% (0.22 eV, and 22), and 39 activation energies by 4% (0.28 eV, and 7). Denser k-points moved barriers and activation energies by under 1% on average, and δD's prefactor by up to twofold. Compounds' faces weren't tested so. A search can miss a lower form or route. ", "about": "As this defect travels it carries 1 Si atom with it. A migration barrier is the highest saddle of the lowest route found on which the defect advances without end, over the lowest form that has the same atoms, which needn't lie on that route. How much it carries depends on its number too, so the activation energy adds its formation energy, with atoms taken from or given to the bulk. That is an effective energy at 300 °C, with the chemical potentials that the bulk's single defects set at the exact composition. δD is its number per area in equilibrium, with its vibrations' entropy, times its diffusion coefficient and an atom's volume, on a terrace with no steps or thermal expansion. Neither δD nor the activation energy is given where it forms for under 0.15 eV in this slab, since a face with so cheap a defect wouldn't stay in this form. Rates are from classical harmonic transition-state theory, with the forms in equilibrium with each other, and are poor for barriers under about 0.15 eV. All methods use r²SCAN's vibrations of all the free atoms, in which any mode under 1.0 THz counts as that, but for a saddle's unstable one. Diffusion is that of a walk on the listed hops. A hop with no prefactor of its own takes that of r²SCAN's limiting one, and a form with no vibrations of its own takes the entropy of r²SCAN's lowest. The walk's count of parallel paths can be threefold off. The temperatures stand for a working chip, an accelerated test and the hottest step in making its wiring, at zero pressure. The current's force isn't calculated here. Lengths are in Å, volumes in Å³, charges in e and moments in μB. Bader charges are rough, and are left out where the program found their basins unstable.", "search": {"about": "The potential tried the extra atom's hops, alone and in exchange with a neighbour. The defect could have at most two further misplaced atoms or empty sites, within about 5 Å, and no deeper than 1.6 Å, not counting any rise of the reconstruction. That width left out its displaced neighbours. It sought no saddle over 7 eV. r²SCAN screened the likely hops by single points, and refined the lowest routes by climbing-image elastic bands.", "on the potential": {"forms": 37, "elastic bands": 1257}, "in r²SCAN": {"single points": 49, "relaxations": 20, "elastic bands": 29}}, "effective formation energy of its lowest form, eV": {"r²SCAN": -0.01, "PBEsol": 0.0, "RPBE": -0.07, "spread": "0.07 eV"}, "supercell": [[10.9992, 9.2654, 0.0], [-10.9992, 9.2654, 0.0], [0.0, 0.0, 24.0]], "top layers of the clean face, in r²SCAN": {"Si": {"mean Bader charge": -0.45}, "Zr": {"mean Bader charge": 1.44}}, "forms, with energies over each method's lowest": [{"form": 1, "energy, eV": {"r²SCAN": 0.0, "PBEsol": 0.0, "RPBE": 0.0}, "in r²SCAN": {"parts": [{"part": "Si adatom", "height over the top": 0.64, "straight beneath": "no atom", "neighbours": {"Si": "1 at 2.36, 1 at 2.41, 1 at 2.43"}, "Bader charge": 0.09}], "dumbbell": "Si and Si share Si's site, 2.41 Å apart. Si and Si share Si's site, 2.36 Å apart.", "other atoms far off any site, with that distance": [["Si", 1.37], ["Si", 1.26], ["Si", 0.62]], "structure": {"elements, in order": "Si36Zr18Si43Zr18", "positions": [[0.9166, 7.8462, 6.5], [4.583, 7.8462, 6.5], [0.9166, 4.3774, 6.7831], [4.583, 4.3774, 6.7831], [2.7498, 3.1448, 7.7004], [-4.583, 12.4102, 7.7004], [2.7498, 8.9414, 7.9835], [6.4162, 8.9414, 7.9835], [0.9166, 0.7825, 9.4584], [-6.4162, 10.0479, 9.4584], [0.9166, 6.5791, 9.7415], [4.583, 6.5791, 9.7415], [-6.4162, 7.8462, 6.5], [-2.7498, 7.8462, 6.5], [4.583, 13.6428, 6.7831], [-2.7498, 4.3774, 6.7831], [6.4162, 12.4102, 7.7004], [-0.9166, 3.1448, 7.7004], [-4.583, 8.9414, 7.9835], [-0.9166, 8.9414, 7.9835], [4.583, 10.0479, 9.4584], [8.2494, 10.0479, 9.4584], [-6.4162, 6.5791, 9.7415], [-2.7498, 6.5791, 9.7415], [8.2494, 7.8462, 6.5], [0.9166, 17.1116, 6.5], [-2.7498, 13.6428, 6.7831], [0.9166, 13.6428, 6.7831], [-0.9166, 12.4102, 7.7004], [2.7498, 12.4102, 7.7004], [10.0826, 8.9414, 7.9835], [-8.2494, 8.9414, 7.9835], [-2.7498, 10.0479, 9.4584], [0.9166, 10.0479, 9.4584], [-2.7498, 15.8445, 9.7415], [0.9166, 15.8445, 9.7415], [0.9166, 1.3972, 6.7025], [-6.4162, 10.6626, 6.7025], [2.7498, 6.125, 7.781], [6.4162, 6.125, 7.781], [0.9166, 3.5989, 9.6609], [-6.4162, 12.8643, 9.6609], [4.583, 10.6626, 6.7025], [8.2494, 10.6626, 6.7025], [-4.583, 6.125, 7.781], [-0.9166, 6.125, 7.781], [4.583, 12.8643, 9.6609], [-2.7498, 3.5989, 9.6609], [-2.7498, 10.6626, 6.7025], [0.9166, 10.6626, 6.7025], [-0.9166, 15.3904, 7.781], [2.7498, 15.3904, 7.781], [-2.7498, 12.8643, 9.6609], [0.9166, 12.8643, 9.6609], [2.7435, 5.3629, 10.6528], [-4.5855, 14.6157, 10.7112], [-8.2612, 11.0957, 10.9361], [-4.5914, 11.125, 10.9639], [0.9299, 2.8912, 12.2777], [-6.4461, 12.1569, 12.2681], [0.9189, 8.7384, 12.8304], [4.5921, 8.6762, 12.8573], [2.7302, 7.6538, 13.843], [6.4136, 7.6219, 13.9404], [2.7607, 4.0209, 13.7646], [6.43, 5.511, 14.9788], [0.831, 3.1213, 14.7727], [-6.0158, 12.8764, 14.5148], [-4.5763, 5.3606, 10.6613], [-0.9198, 5.3611, 10.6748], [6.4454, 11.1218, 10.9629], [-0.9413, 1.8483, 10.9765], [4.5799, 12.1514, 12.2355], [-2.7419, 2.9577, 12.3747], [-6.4489, 8.6865, 12.8689], [-2.7474, 8.7412, 12.8577], [-4.5824, 7.6758, 13.8472], [-0.9052, 7.6547, 13.8358], [-4.3791, 4.0706, 14.0227], [-2.7858, 4.9523, 15.6252], [4.3367, 12.8213, 14.4825], [-1.1764, 4.1093, 14.0421], [-0.915, 14.6198, 10.6468], [2.7569, 14.6159, 10.7097], [-0.9148, 11.0993, 10.9279], [2.7597, 11.1192, 10.9635], [-2.7451, 12.1623, 12.2604], [0.9137, 12.1605, 12.2658], [8.2279, 8.654, 12.8289], [-10.0534, 8.643, 12.8585], [-0.9217, 16.8762, 13.8258], [-8.2372, 7.5864, 13.9576], [-0.9001, 13.277, 13.7921], [2.8156, 14.7047, 14.9643], [-3.1246, 12.8527, 14.5152], [1.3178, 12.8485, 14.5277], [-2.7652, 2.6256, 15.2113], [2.7491, 8.3192, 10.797], [6.415, 8.3151, 10.7871], [0.9245, 5.7972, 12.646], [4.5381, 5.7944, 12.6488], [-8.2922, 10.5239, 13.6122], [-4.599, 10.6008, 13.6378], [-4.5828, 8.3217, 10.7998], [-0.9176, 8.3166, 10.7937], [-6.3658, 5.7961, 12.642], [-2.759, 5.848, 12.6414], [6.4337, 10.494, 13.6352], [-0.9127, 1.2298, 13.632], [-0.9129, 17.5632, 10.7908], [-8.2502, 8.3123, 10.7901], [-2.71, 15.0402, 12.6444], [0.8919, 15.0391, 12.6401], [-0.9137, 10.5564, 13.618], [2.7699, 10.5795, 13.6285]]}}}, {"form": 2, "energy, eV": {"r²SCAN": 0.23, "PBEsol": 0.18, "RPBE": 0.26}, "in r²SCAN": {"parts": [{"part": "Si adatom", "height over the top": 0.13, "straight beneath": "Si, 2.5 down", "neighbours": {"Si": "1 at 2.43, 1 at 2.47, 1 at 2.49", "Zr": "1 at 2.91, 1 at 2.96"}}]}}, {"form": 3, "energy, eV": {"r²SCAN": 0.25, "PBEsol": 0.27, "RPBE": 0.26}, "in r²SCAN": {"parts": [{"part": "Si adatom", "height over the top": 0.65, "straight beneath": "no atom", "neighbours": {"Si": "1 at 2.32, 1 at 2.36, 1 at 2.48"}}], "other atoms far off any site, with that distance": [["Si", 0.77]]}}, {"form": 4, "energy, eV": {"r²SCAN": 0.27, "PBEsol": 0.25, "RPBE": 0.18}, "in r²SCAN": {"parts": [{"part": "Si adatom", "height over the top": 0.97, "straight beneath": "Si, 8.3 down", "neighbours": {"Si": "3 at 2.32"}}], "dumbbell": "Si and Si share Si's site, 2.33 Å apart. Si and Si share Si's site, 2.32 Å apart.", "other atoms far off any site, with that distance": [["Si", 1.72], ["Si", 1.47], ["Si", 1.47]]}}, {"form": 5, "energy, eV": {"r²SCAN": 0.29, "PBEsol": 0.3, "RPBE": 0.24}, "in r²SCAN": {"parts": [{"part": "Si adatom", "height over the top": 0.78, "straight beneath": "no atom", "neighbours": {"Si": "1 at 2.36, 2 at 2.39", "Zr": "1 at 2.81"}}], "dumbbell": "Si and Si share Si's site, 2.39 Å apart. Si and Si share Si's site, 2.39 Å apart.", "other atoms far off any site, with that distance": [["Si", 1.64], ["Si", 1.62], ["Si", 0.89]]}}, {"form": 6, "energy, eV": {"r²SCAN": 0.4, "PBEsol": 0.33, "RPBE": 0.35}, "in r²SCAN": {"parts": [{"part": "Si adatom", "height over the top": 0.82, "straight beneath": "no atom", "neighbours": {"Si": "2 at 2.38, 1 at 2.50", "Zr": "1 at 2.79"}}], "other atoms far off any site, with that distance": [["Si", 1.51], ["Si", 1.05], ["Si", 0.67]]}}, {"form": 7, "energy, eV": {"r²SCAN": 0.42, "PBEsol": 0.52, "RPBE": 0.43}, "in r²SCAN": {"parts": [{"part": "Si adatom", "height over the top": 0.64, "straight beneath": "no atom", "neighbours": {"Si": "1 at 2.28, 1 at 2.55", "Zr": "1 at 2.68"}}]}}, {"form": 8, "energy, eV": {"r²SCAN": 0.43, "PBEsol": 0.31, "RPBE": 0.41}, "in r²SCAN": {"parts": [{"part": "Si adatom", "height over the top": 0.34, "straight beneath": "Si, 8.8 down", "neighbours": {"Si": "1 at 2.36, 2 at 2.50, 1 at 2.95"}}]}}, {"form": 9, "energy, eV": {"r²SCAN": 0.44, "PBEsol": 0.33, "RPBE": 0.36}, "in r²SCAN": {"parts": [{"part": "Si adatom", "height over the top": 0.75, "straight beneath": "Si, 6.3 down", "neighbours": {"Si": "1 at 2.27, 1 at 3.21", "Zr": "2 at 2.79"}}], "other atoms far off any site, with that distance": [["Si", 1.51], ["Si", 1.13], ["Si", 0.68]]}}, {"form": 10, "energy, eV": {"r²SCAN": 0.45, "PBEsol": 0.24, "RPBE": 0.39}, "in r²SCAN": {"parts": [{"part": "Si adatom", "height over the top": 0.14, "straight beneath": "Si, 2.5 down", "neighbours": {"Si": "1 at 2.42, 1 at 2.47, 1 at 2.51", "Zr": "1 at 2.95, 1 at 3.04"}}], "other atoms far off any site, with that distance": [["Si", 1.66], ["Si", 0.81], ["Si", 0.73]]}}, {"form": 11, "energy, eV": {"r²SCAN": 0.51, "PBEsol": 0.58, "RPBE": 0.52}, "in r²SCAN": {"parts": [{"part": "Si adatom", "height over the top": 0.78, "straight beneath": "Si, 8.1 down", "neighbours": {"Si": "1 at 2.42, 2 at 2.51", "Zr": "1 at 2.76"}}]}}, {"form": 12, "energy, eV": {"r²SCAN": 0.62, "PBEsol": 0.62, "RPBE": 0.57}, "in r²SCAN": {"parts": [{"part": "Si adatom", "height over the top": -1.15, "straight beneath": "no atom", "neighbours": {"Si": "1 at 2.39, 1 at 2.44, 1 at 2.46, 1 at 2.51, 1 at 2.64", "Zr": "1 at 2.74, 1 at 2.87, 1 at 2.89"}}], "dumbbell": "Si and Si share Si's site, 2.44 Å apart.", "other atoms far off any site, with that distance": [["Si", 1.3], ["Si", 0.98]]}}, {"form": 13, "energy, eV": {"r²SCAN": 0.73, "PBEsol": 0.77, "RPBE": 0.66}, "in r²SCAN": {"parts": [{"part": "Si adatom", "height over the top": 0.8, "straight beneath": "Si, 8.1 down", "neighbours": {"Si": "1 at 2.35, 2 at 2.41", "Zr": "1 at 2.88"}}], "dumbbell": "Si and Si share Si's site, 2.41 Å apart. Si and Si share Si's site, 2.35 Å apart.", "other atoms far off any site, with that distance": [["Si", 1.76], ["Si", 1.42], ["Si", 1.41]]}}, {"form": 14, "energy, eV": {"r²SCAN": 0.73, "PBEsol": 0.56, "RPBE": 0.65}, "in r²SCAN": {"parts": [{"part": "Si adatom", "height over the top": -1.69, "straight beneath": "no atom", "neighbours": {"Si": "3 at 2.43, 2 at 2.45, 1 at 2.99", "Zr": "1 at 2.66, 2 at 2.70"}}]}}, {"form": 15, "energy, eV": {"r²SCAN": 0.83, "PBEsol": 0.75, "RPBE": 0.77}, "in r²SCAN": {"parts": [{"part": "Si adatom", "height over the top": -1.13, "straight beneath": "no atom", "neighbours": {"Si": "1 at 2.33, 2 at 2.47, 2 at 2.61", "Zr": "1 at 2.78, 2 at 2.86"}}], "other atoms far off any site, with that distance": [["Si", 0.96], ["Si", 0.96]]}}], "hops, with energies likewise": [{"hop": 1, "from form": 1, "to form": 3, "moves": ["Si goes 1.58 Å, from off the sites to Si's site"], "saddle, eV": {"r²SCAN": 0.35, "PBEsol": 0.31, "RPBE": 0.32}}, {"hop": 2, "from form": 5, "to form": 1, "moves": ["Si goes 1.47 Å"], "saddle, eV": {"r²SCAN": 0.41, "PBEsol": 0.35, "RPBE": 0.33}}, {"hop": 3, "from form": 2, "to form": 8, "moves": ["Si goes 1.32 Å"], "saddle, eV": {"r²SCAN": 0.46, "PBEsol": 0.31, "RPBE": 0.43}}, {"hop": 4, "from form": 7, "to form": 11, "moves": ["Si goes 1.38 Å"], "saddle, eV": {"r²SCAN": 0.57, "PBEsol": 0.65, "RPBE": 0.56}, "r²SCAN Vineyard prefactor from form 1, THz": 7.1}, {"hop": 5, "from form": 9, "to form": 10, "moves": ["Si goes 1.48 Å"], "saddle, eV": {"r²SCAN": 0.62, "PBEsol": 0.33, "RPBE": 0.48}}, {"hop": 6, "from form": 3, "to form": 3, "moves": ["Si goes 3.02 Å"], "saddle, eV": {"r²SCAN": 0.69, "PBEsol": 0.59, "RPBE": 0.66}, "r²SCAN Vineyard prefactor from form 1, THz": 15.0}, {"hop": 7, "from form": 12, "to form": 3, "moves": ["Si goes 2.15 Å, from off the sites to Si's site"], "saddle, eV": {"r²SCAN": 0.77, "PBEsol": 0.78, "RPBE": 0.72}, "r²SCAN Vineyard prefactor from form 1, THz": 5.4}, {"hop": 8, "from form": 4, "to form": 14, "moves": ["Si goes 2.04 Å, from off the sites to Si's site", "Si goes 1.17 Å, from off the sites to Si's site", "Si goes 1.16 Å, from off the sites to Si's site"], "saddle, eV": {"r²SCAN": 0.78, "PBEsol": 0.65, "RPBE": 0.67}}, {"hop": 9, "from form": 12, "to form": 14, "moves": ["Si goes 0.98 Å, from off the sites to Si's site", "Si goes 0.77 Å, from off the sites to Si's site"], "saddle, eV": {"r²SCAN": 0.82, "PBEsol": 0.64, "RPBE": 0.72}, "r²SCAN Vineyard prefactor from form 1, THz": 18.0}, {"hop": 10, "from form": 5, "to form": 13, "moves": ["Si goes 1.83 Å"], "saddle, eV": {"r²SCAN": 0.78, "PBEsol": 0.8, "RPBE": 0.7}, "r²SCAN Vineyard prefactor from form 1, THz": 3.5}, {"hop": 11, "from form": 7, "to form": 15, "moves": ["Si goes 1.28 Å, from Si's site to off the sites", "Si goes 0.96 Å", "Si goes 0.96 Å, from Si's site to off the sites"], "saddle, eV": {"r²SCAN": 0.84, "PBEsol": 0.79, "RPBE": 0.78}, "r²SCAN Vineyard prefactor from form 1, THz": 18.0}, {"hop": 12, "from form": 2, "to form": 10, "moves": ["Si goes 1.86 Å, from Si's site to off the sites"], "saddle, eV": {"r²SCAN": 0.81, "PBEsol": 0.62, "RPBE": 0.75}}, {"hop": 13, "from form": 7, "to form": 12, "moves": ["Si goes 1.31 Å, from Si's site to off the sites", "Si goes 1.3 Å, from Si's site to off the sites", "Si goes 0.97 Å"], "saddle, eV": {"r²SCAN": 0.84, "PBEsol": 0.76, "RPBE": 0.75}, "r²SCAN Vineyard prefactor from form 1, THz": 28.0}, {"hop": 14, "from form": 6, "to form": 1, "moves": ["Si goes 3.24 Å", "Si swings aside and back"], "saddle, eV": {"r²SCAN": 0.84, "PBEsol": 0.8, "RPBE": 0.73}}, {"hop": 15, "from form": 7, "to form": 2, "moves": ["Si goes 3.44 Å, from Si's site to off the sites", "Si goes 1.94 Å, from Si's site to Si's site", "Si goes 1.86 Å, from off the sites to Si's site", "Si swings aside and back"], "saddle, eV": {"r²SCAN": 0.88, "PBEsol": 0.79, "RPBE": 0.81}, "r²SCAN Vineyard prefactor from form 1, THz": 21.0}, {"hop": 16, "from form": 1, "to form": 4, "moves": ["Si goes 2.4 Å"], "saddle, eV": {"r²SCAN": 0.89, "PBEsol": 0.82, "RPBE": 0.76}}, {"hop": 17, "from form": 6, "to form": 11, "moves": ["Si goes 1.83 Å, from off the sites to Si's site"], "saddle, eV": {"r²SCAN": 0.93, "PBEsol": 0.87, "RPBE": 0.85}}, {"hop": 18, "from form": 3, "to form": 8, "moves": ["Si goes 2.47 Å"], "saddle, eV": {"r²SCAN": 1.0, "PBEsol": 0.8, "RPBE": 0.91}, "r²SCAN Vineyard prefactor from form 1, THz": 65.0}, {"hop": 19, "from form": 2, "to form": 7, "moves": ["Si goes 3.05 Å"], "saddle, eV": {"r²SCAN": 1.02, "PBEsol": 0.92, "RPBE": 0.97}, "r²SCAN Vineyard prefactor from form 1, THz": 14.0}, {"hop": 20, "from form": 3, "to form": 7, "moves": ["Si goes 1.93 Å, from off the sites to Si's site", "Si goes 1.21 Å, from Si's site to off the sites"], "saddle, eV": {"r²SCAN": 1.06, "PBEsol": 1.1, "RPBE": 1.03}}, {"hop": 21, "from form": 9, "to form": 1, "moves": ["Si goes 2.07 Å", "Si goes 2.01 Å"], "saddle, eV": {"r²SCAN": 1.1, "PBEsol": 1.08, "RPBE": 0.99}, "r²SCAN Vineyard prefactor from form 1, THz": 17.0}], "directions": {"along [001]": {"the hops in one period of r²SCAN's route, each in some orientation and sense": [10, 10, 2, 1, 6, 1, 2], "limiting hop": {"r²SCAN": 10, "PBEsol": 13, "RPBE": 10}, "migration barrier, eV": {"r²SCAN": 0.78, "PBEsol": 0.76, "RPBE": 0.7, "spread": "0.08 eV, or 11% of their mean size"}, "rates": {"r²SCAN unstable mode, i THz": 2.3, "r²SCAN Vineyard prefactor from form 1, in the fixed cell, THz": 3.5, "prefactor in a method with another limiting hop or lowest form, from r²SCAN's vibrations of those, as used, THz": {"PBEsol": 28.0}, "log10 of the passages over one such saddle each way, per second, over the number of defects in the lowest form": {"100 °C": {"r²SCAN": 2.1, "PBEsol": 3.2, "RPBE": 3.1, "spread": 1.1}, "300 °C": {"r²SCAN": 5.7, "PBEsol": 6.8, "RPBE": 6.4, "spread": 1.1}, "400 °C": {"r²SCAN": 6.7, "PBEsol": 7.8, "RPBE": 7.3, "spread": 1.1}}}, "log10 of the defect's own diffusion coefficient at 300 °C, in cm²/s": {"r²SCAN": -8.3, "PBEsol": -7.8, "RPBE": -7.7}, "limiting saddle, in r²SCAN": {"moving atoms": [{"element": "Si", "off the straight line": 0.01, "neighbours": {"Si": "1 at 2.37, 1 at 2.39, 1 at 2.41"}, "Bader charge": -0.27}], "structure": {"elements, in order": "Si36Zr18Si43Zr18", "positions": [[0.9166, 7.8462, 6.5], [4.583, 7.8462, 6.5], [0.9166, 4.3774, 6.7831], [4.583, 4.3774, 6.7831], [2.7498, 3.1448, 7.7004], [-4.583, 12.4102, 7.7004], [2.7498, 8.9414, 7.9835], [6.4162, 8.9414, 7.9835], [0.9166, 0.7825, 9.4584], [-6.4162, 10.0479, 9.4584], [0.9166, 6.5791, 9.7415], [4.583, 6.5791, 9.7415], [-6.4162, 7.8462, 6.5], [-2.7498, 7.8462, 6.5], [4.583, 13.6428, 6.7831], [-2.7498, 4.3774, 6.7831], [6.4162, 12.4102, 7.7004], [-0.9166, 3.1448, 7.7004], [-4.583, 8.9414, 7.9835], [-0.9166, 8.9414, 7.9835], [4.583, 10.0479, 9.4584], [8.2494, 10.0479, 9.4584], [-6.4162, 6.5791, 9.7415], [-2.7498, 6.5791, 9.7415], [8.2494, 7.8462, 6.5], [0.9166, 17.1116, 6.5], [-2.7498, 13.6428, 6.7831], [0.9166, 13.6428, 6.7831], [-0.9166, 12.4102, 7.7004], [2.7498, 12.4102, 7.7004], [10.0826, 8.9414, 7.9835], [-8.2494, 8.9414, 7.9835], [-2.7498, 10.0479, 9.4584], [0.9166, 10.0479, 9.4584], [-2.7498, 15.8445, 9.7415], [0.9166, 15.8445, 9.7415], [0.9166, 1.3972, 6.7025], [-6.4162, 10.6626, 6.7025], [2.7498, 6.125, 7.781], [6.4162, 6.125, 7.781], [0.9166, 3.5989, 9.6609], [-6.4162, 12.8643, 9.6609], [4.583, 10.6626, 6.7025], [8.2494, 10.6626, 6.7025], [-4.583, 6.125, 7.781], [-0.9166, 6.125, 7.781], [4.583, 12.8643, 9.6609], [-2.7498, 3.5989, 9.6609], [-2.7498, 10.6626, 6.7025], [0.9166, 10.6626, 6.7025], [-0.9166, 15.3904, 7.781], [2.7498, 15.3904, 7.781], [-2.7498, 12.8643, 9.6609], [0.9166, 12.8643, 9.6609], [2.7479, 5.3659, 10.6615], [-4.5867, 14.6197, 10.7206], [-8.2588, 11.1052, 10.9207], [-4.5841, 11.1215, 10.9627], [0.9343, 2.9184, 12.3489], [-6.421, 12.155, 12.2417], [0.9093, 8.7315, 12.8479], [4.5993, 8.6798, 12.853], [2.7374, 7.6707, 13.854], [6.4102, 7.628, 13.9665], [2.6801, 3.9684, 13.8189], [6.3987, 5.4984, 14.9875], [0.7887, 4.2289, 15.2171], [-6.0579, 12.8542, 14.4836], [-4.5858, 5.3581, 10.6557], [-0.9172, 5.3669, 10.6617], [6.4265, 11.1079, 10.9315], [-0.9355, 1.8318, 10.9194], [4.5834, 12.1599, 12.2324], [-2.7752, 2.9027, 12.3533], [-6.434, 8.6745, 12.8539], [-2.7353, 8.7374, 12.8594], [-4.5675, 7.6839, 13.8597], [-0.9194, 7.6388, 13.8783], [-4.4099, 3.9963, 13.9514], [-2.6549, 4.9113, 15.3056], [4.2933, 12.836, 14.4725], [-1.0208, 4.0665, 13.6385], [-0.9162, 14.6212, 10.6505], [2.7573, 14.6198, 10.7184], [-0.9159, 11.1025, 10.9259], [2.7535, 11.1192, 10.9618], [-2.7394, 12.1682, 12.2629], [0.9103, 12.1665, 12.2645], [8.2253, 8.678, 12.8624], [-10.0465, 8.6598, 12.8809], [-0.9176, 16.8926, 13.8312], [-8.2274, 7.6029, 13.9673], [-0.9119, 13.2703, 13.7949], [2.7939, 14.7311, 14.9817], [-3.1495, 12.8626, 14.5159], [1.3215, 12.857, 14.5204], [-1.204, 3.0432, 15.7779], [2.7503, 8.3209, 10.7946], [6.4171, 8.3207, 10.7935], [0.9235, 5.8215, 12.6523], [4.5295, 5.785, 12.6643], [-8.2346, 10.5218, 13.5881], [-4.5956, 10.5941, 13.6294], [-4.5832, 8.3206, 10.7934], [-0.9131, 8.3225, 10.7904], [-6.3475, 5.7744, 12.6643], [-2.7719, 5.8734, 12.6217], [6.3949, 10.522, 13.6052], [-0.8886, 1.2664, 13.6143], [-0.9142, 17.5659, 10.7923], [-8.2501, 8.3185, 10.792], [-2.708, 15.0526, 12.6545], [0.8843, 15.0423, 12.6505], [-0.9133, 10.5554, 13.6158], [2.7689, 10.5885, 13.6265]]}}}, "across [001]": {"the hops in one period of r²SCAN's route, each in some orientation and sense": [19, 15], "limiting hop": {"r²SCAN": 19, "PBEsol": 19, "RPBE": 19}, "migration barrier, eV": {"r²SCAN": 1.02, "PBEsol": 0.92, "RPBE": 0.97, "spread": "0.09 eV, or 10% of their mean size"}, "form 1 isn't on this route, whose barrier from its own lowest form is, in eV": {"r²SCAN": 0.79, "PBEsol": 0.74, "RPBE": 0.7}, "rates": {"r²SCAN unstable mode, i THz": 3.5, "r²SCAN Vineyard prefactor from form 1, in the fixed cell, THz": 14.0, "log10 of the passages over one such saddle each way, per second, over the number of defects in the lowest form": {"100 °C": {"r²SCAN": -0.6, "PBEsol": 0.7, "RPBE": 0.1, "spread": 1.3}, "300 °C": {"r²SCAN": 4.2, "PBEsol": 5.0, "RPBE": 4.7, "spread": 0.8}, "400 °C": {"r²SCAN": 5.5, "PBEsol": 6.2, "RPBE": 5.9, "spread": 0.7}}}, "log10 of the defect's own diffusion coefficient at 300 °C, in cm²/s": {"r²SCAN": -9.8, "PBEsol": -9.0, "RPBE": -9.2}, "limiting saddle, in r²SCAN": {"moving atoms": [{"element": "Si", "off the straight line": 0.22, "neighbours": {"Zr": "1 at 2.62, 1 at 2.65", "Si": "1 at 2.83, 1 at 2.93, 1 at 3.32, 1 at 3.34"}, "Bader charge": -0.4}], "structure": {"elements, in order": "Si36Zr18Si43Zr18", "positions": [[0.9166, 7.8462, 6.5], [4.583, 7.8462, 6.5], [0.9166, 4.3774, 6.7831], [4.583, 4.3774, 6.7831], [2.7498, 3.1448, 7.7004], [-4.583, 12.4102, 7.7004], [2.7498, 8.9414, 7.9835], [6.4162, 8.9414, 7.9835], [0.9166, 0.7825, 9.4584], [-6.4162, 10.0479, 9.4584], [0.9166, 6.5791, 9.7415], [4.583, 6.5791, 9.7415], [-6.4162, 7.8462, 6.5], [-2.7498, 7.8462, 6.5], [4.583, 13.6428, 6.7831], [-2.7498, 4.3774, 6.7831], [6.4162, 12.4102, 7.7004], [-0.9166, 3.1448, 7.7004], [-4.583, 8.9414, 7.9835], [-0.9166, 8.9414, 7.9835], [4.583, 10.0479, 9.4584], [8.2494, 10.0479, 9.4584], [-6.4162, 6.5791, 9.7415], [-2.7498, 6.5791, 9.7415], [8.2494, 7.8462, 6.5], [0.9166, 17.1116, 6.5], [-2.7498, 13.6428, 6.7831], [0.9166, 13.6428, 6.7831], [-0.9166, 12.4102, 7.7004], [2.7498, 12.4102, 7.7004], [10.0826, 8.9414, 7.9835], [-8.2494, 8.9414, 7.9835], [-2.7498, 10.0479, 9.4584], [0.9166, 10.0479, 9.4584], [-2.7498, 15.8445, 9.7415], [0.9166, 15.8445, 9.7415], [0.9166, 1.3972, 6.7025], [-6.4162, 10.6626, 6.7025], [2.7498, 6.125, 7.781], [6.4162, 6.125, 7.781], [0.9166, 3.5989, 9.6609], [-6.4162, 12.8643, 9.6609], [4.583, 10.6626, 6.7025], [8.2494, 10.6626, 6.7025], [-4.583, 6.125, 7.781], [-0.9166, 6.125, 7.781], [4.583, 12.8643, 9.6609], [-2.7498, 3.5989, 9.6609], [-2.7498, 10.6626, 6.7025], [0.9166, 10.6626, 6.7025], [-0.9166, 15.3904, 7.781], [2.7498, 15.3904, 7.781], [-2.7498, 12.8643, 9.6609], [0.9166, 12.8643, 9.6609], [2.7494, 5.3608, 10.649], [-4.5833, 14.6151, 10.7154], [-8.2493, 11.1003, 10.9225], [-4.5828, 11.1181, 10.9639], [0.9254, 2.9041, 12.2604], [-6.4258, 12.1633, 12.2622], [0.8737, 8.6735, 12.8798], [4.6094, 8.6996, 12.8544], [2.7535, 7.6304, 13.828], [6.4175, 7.6036, 13.9447], [2.7481, 3.9939, 13.7889], [6.4068, 5.4999, 14.997], [0.5222, 3.5824, 14.5223], [-6.0295, 12.8559, 14.5222], [-4.5825, 5.3618, 10.6508], [-0.9166, 5.3516, 10.7177], [6.415, 11.1079, 10.9135], [-0.9137, 1.8507, 10.9645], [4.5998, 12.1528, 12.2719], [-2.7441, 2.9204, 12.2549], [-6.4512, 8.6843, 12.8837], [-2.7219, 8.6965, 12.8697], [-4.5817, 7.6603, 13.84], [-0.9284, 7.6195, 13.9834], [-4.5736, 3.9983, 13.8025], [-0.9158, 5.4873, 14.9863], [4.2483, 12.7547, 14.5791], [-2.3437, 3.575, 14.5156], [-0.916, 14.6247, 10.6508], [2.7516, 14.6176, 10.713], [-0.917, 11.0986, 10.9224], [2.7491, 11.1254, 10.944], [-2.7425, 12.167, 12.2619], [0.8879, 12.1895, 12.2619], [8.2425, 8.6769, 12.8687], [-10.0515, 8.6897, 12.8676], [-0.9021, 16.9104, 13.8474], [-8.259, 7.6098, 13.9844], [-0.9235, 13.2708, 13.7874], [2.7774, 14.7174, 14.9257], [-3.1484, 12.8672, 14.519], [1.2813, 12.853, 14.5335], [-6.4307, 0.6945, 15.3868], [2.75, 8.3167, 10.8049], [6.4175, 8.3202, 10.7943], [0.9595, 5.7896, 12.6557], [4.5366, 5.7934, 12.6576], [-8.2547, 10.5447, 13.6076], [-4.5848, 10.5929, 13.6333], [-4.5813, 8.3158, 10.8031], [-0.9174, 8.32, 10.792], [-6.3712, 5.7939, 12.6513], [-2.7948, 5.7945, 12.6564], [6.467, 10.5245, 13.6299], [-0.9005, 1.3153, 13.6361], [-0.9187, 17.578, 10.8011], [-8.2505, 8.3162, 10.7962], [-2.7059, 15.0526, 12.6463], [0.8776, 15.0636, 12.6478], [-0.921, 10.5482, 13.612], [2.7165, 10.5712, 13.6373]]}}}}, "for reference, copper's adatom on (111), calculated alike": {"migration barrier, eV": {"r²SCAN": 0.05, "PBEsol": 0.05, "RPBE": 0.05}, "activation energy, with its formation, eV": {"r²SCAN": 0.94, "PBEsol": 0.99, "RPBE": 0.75}}, "doubts": ["Some of these results are doubtful; see the notes after them."], "notes_on_the_results": {"doubts": ["The potential's search left paths untried or unsettled that might be lower.", "In r²SCAN the Si adatom on (130) forms for under 0.15 eV, so in equilibrium this face wouldn't stay in this form."]}, "run_times": ["r²SCAN relaxation of the crystal, and its stresses in each functional, in the DFT code (6 atoms): 92 s on 16 vCPUs (AMD EPYC).", "r²SCAN relaxation of the clean face in the DFT code (38 atoms): 19 s on 16 vCPUs (Intel Xeon).", "r²SCAN relaxation, 26 runs (114 to 115 atoms): 10 to 32 s each on one H100.", "r²SCAN single point, with a search for lower electronic states, in the DFT code, 37 runs (114 to 115 atoms): 20 to 53 s each on one H100.", "PBEsol single point, with a search for lower electronic states, in the DFT code, 37 runs (114 to 115 atoms): 15 to 44 s each on one H100.", "RPBE single point, with a search for lower electronic states, in the DFT code, 37 runs (114 to 115 atoms): 15 to 41 s each on one H100.", "r²SCAN vibrations in the DFT code (114 atoms): 102 s on one H100.", "search for forms and paths on a learned potential (115 atoms): 7,021 s on 16 vCPUs (Intel Xeon).", "r²SCAN single points on proposed structures in the DFT code, 12 runs (115 atoms): 8 to 30 s each on one H100.", "r²SCAN climbing-image elastic band in the DFT code, 35 runs (115 atoms): 22 to 69 s each on one H100.", "r²SCAN vibrations, for some of the atoms, in the DFT code, 12 runs (115 atoms): 106 to 133 s each on one H100.", "search for forms and paths on a learned potential (115 atoms): 7,719 s on 32 vCPUs (AMD EPYC 9755)."]}